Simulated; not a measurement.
{"formula": "Ti3Ni2Si4", "space_group": "C2/m", "property": "plasma frequency and Fermi velocity", "method": {"name": "r²SCAN", "program": "The DFT code and BoltzTraP2 26.3.1", "known_error": "In our tests on 28 metals, its plasma frequencies missed the measured ones by 13% in the median and were mostly too high, most of all in the magnets Fe and FeSn, at 1.7 and 2.6 times the measured."}, "notes": ["BoltzTraP2 interpolated the bands from 1357 irreducible k-points. The sums over the Fermi surface are at 300 K, without spin–orbit coupling. The plasma frequency is Drude's, unscreened. All electrons are taken to have one mean free path λ, which isn't calculated. Correlations that make electrons heavier are left out."], "values": {"plasma_frequency_eV": 2.53, "rms_fermi_velocity_1e5_m_per_s": 2.78, "resistivity_times_mean_free_path_1e-16_ohm_m2": 22.9, "lowest_plasma_frequency_eV": 2.13, "highest_plasma_frequency_eV": 3.17, "resistivity_times_mean_free_path_along_best_axis_1e-16_ohm_m2": 14.8, "resistivity_times_mean_free_path_along_worst_axis_1e-16_ohm_m2": 31.7}, "structure": {"cell": {"a": 9.265, "b": 3.838, "c": 7.352, "beta": 111.32}, "sites": [["Ti", "2a", 0, 0, 0], ["Ti", "4i", 0.3679, 0, 0.3092], ["Ni", "4i", 0.3319, 0, 0.6663], ["Si", "4i", 0.0879, 0, 0.4111], ["Si", "4i", 0.2818, 0, 0.9332]], "relaxed_in": "r²SCAN", "starting_structure": "a calculated one from the Alexandria database"}, "ground_state": {"method": "r²SCAN", "program": "dft", "energy_above_hull_meV_per_atom": 59, "magnetic_order": "none"}, "notes_on_the_results": {"notes": ["The plasma frequency is 3.17 eV at 18° from the normal to the bc plane, 2.15 along b and 2.13 at 18° from c, with a root mean square of 2.53. On their own k-mesh, these sums have 0.43 states per eV and atom at the Fermi level.", "The resistivity times λ is 14.8 × 10⁻¹⁶ Ω m² at 17° from the normal to the bc plane, 31.4 along b and 31.7 at 17° from c, with a harmonic mean of 22.9."]}, "run_times": {"this_property": ["r²SCAN single point with band energies, 5 runs (9 atoms, 400 k-points): from 9 s (bands at 184 k-points) to 18 s (bands at 1,357 k-points) on 16 vCPUs (AMD EPYC), summing to 67 s.", "BoltzTraP2, band interpolation and Boltzmann transport, 3 runs (9 atoms): from 4 s (6 bands, 184 irreducible k-points) to 10 s (6 bands, 1,357 irreducible k-points) on 4 vCPUs (AMD EPYC), summing to 19 s.", "Together these used 19 vCPU-minutes."]}}